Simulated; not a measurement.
{"formula": "CuMn4O8", "space_group": "C2/m", "property": "effective masses", "method": {"name": "r²SCAN+U without spin–orbit coupling or phonons, as the bare bands' conductivity masses, averaged over each edge's carriers at 300 K", "program": "The DFT code and BoltzTraP2 26.3.1", "known_error": "We have no test on magnets, whose masses depend strongly on the functional and the U."}, "notes": ["A carrier's mass is the harmonic mean over directions.", "The distance to the next band is the least at one k-point, among the states within 0.1 eV of the edge.", "A density-of-states mass is that of one band with both spins which would hold as many carriers.", "The moments are held in their order, which a real crystal may have lost at 300 K. Another order, even of nearly the same energy, can halve or double a heavy mass.", "These masses can depend strongly on the U, and with the same U two codes differed by a quarter in one of our tests. Real carriers in such a crystal may hop as small polarons, which are left out.", "Coordinates of k are in the reciprocal axes of the conventional cell.", "The remaining notes are on the crystal's structure and ground state.", "r²SCAN binds monovalent Cu in oxides too weakly against divalent Cu and the metal, by about 0.1 eV for each Cu atom in our test against measurement. So it makes Cu₂O unstable against CuO and Cu, though the real one is stable.", "r²SCAN+U can choose the wrong magnetic order, or give one to a crystal that really has none."], "caution": "Some of these results are doubtful; see the notes after them.", "values": {"electron_mass_mₑ": 2.7, "electron_masses_by_direction_mₑ": {"at 4° from c": 1.2, "along b": 4.6, "at 4° from the normal to the bc plane": 11}, "electron_density_of_states_mass_mₑ": 3.6, "effective_density_of_conduction_states_at_300_K_per_cm3": 1.7e+20, "conduction_bottom_at": "near k = (0.5, 0, 0.04)", "distance_to_the_next_conduction_band_of_its_spin_eV": 0.42, "distance_to_the_conduction_bottom_of_the_other_spin_eV": 1.1, "hole_mass_mₑ": 2.4, "hole_masses_by_direction_mₑ": {"at 13° from the normal to the ab plane": 1.3, "along b": 3.2, "at 13° from a": 5.3}, "hole_density_of_states_mass_mₑ": 1.8, "effective_density_of_valence_states_at_300_K_per_cm3": 6e+19, "valence_top_at": "Γ", "distance_to_the_next_valence_band_of_its_spin_eV": 0.36, "distance_to_the_valence_top_of_the_other_spin_eV": 0.69}, "structure": {"cell": {"a": 9.96, "b": 5.67, "c": 7.147, "beta": 131.35}, "sites": [["Cu", "2a", 0, 0, 0], ["Mn", "4h", 0, 0.2494, 0.5], ["Mn", "4i", 0.2642, 0, 0.9917], ["O", "4i", 0.1747, 0, 0.6652], ["O", "4i", 0.332, 0, 0.3173], ["O", "8j", 0.0844, 0.2278, 0.8887]], "relaxed_in": "r²SCAN+U (U = 1.7 eV on Mn)", "starting_structure": "a calculated one from the Alexandria database"}, "ground_state": {"method": "r²SCAN+U", "program": "dft", "energy_above_hull_meV_per_atom": 53, "magnetic_order": "ferrimagnetic"}, "notes_on_the_results": {"notes": ["HSE06 puts the conduction bottom near k = (1, 0.2, 0), so the electrons' masses may differ from these.", "The gap of these bands, 0.69 eV, is well under HSE06's, 2.47, but HSE06 can overstate the gaps of such compounds, so either may be the nearer.", "The remaining notes are on the crystal's structure and ground state.", "The crystal lies 53 meV per atom above another structure of this formula, one from our own calculations in space group Pmn2_1.", "The crystal has moments on Cu, which has no U, and in our tests on such compounds the gap in r²SCAN+U was typically a third of HSE06's."]}, "run_times": {"this_property": ["r²SCAN+U single point with band energies, 6 runs (13 atoms, 256 k-points, spin-polarised): from 9 s (bands at 1 k-point) to 29 s (bands at 320 k-points) on 16 vCPUs (AMD EPYC), summing to 2.1 min.", "BoltzTraP2, band interpolation and Boltzmann transport (13 atoms, 4 bands, 619 irreducible k-points): 9 s on 4 vCPUs (AMD EPYC).", "Together these used 34 vCPU-minutes."]}}